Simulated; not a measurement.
{"formula": "CaWB4", "space_group": "Pbam", "property": "electric field gradients and quadrupole couplings", "method": {"name": "r²SCAN", "program": "dft", "known_error": "In our tests on 74 crystals, 83 quadrupole couplings of various elements lay typically 10% from the measured ones, and within 25% four times in five, though small ones can be far off."}, "notes": ["The gradients are for atoms at rest. Vzz is the tensor's principal value of largest size. A coupling is the size of eQVzz/h, for the isotope's tabulated quadrupole moment Q (Stone, IAEA, INDC(NDS)-0833, 2021). A site's number counts its element's sites in the structure's order.", "Spin–orbit coupling is left out, which can move the gradients at and beside W. In our tests it moved some heavy elements' by next to nothing, and Bi's in Bi₂Se₃ by over half.", "We haven't compared a gradient at W with measurement, so the known error doesn't cover it."], "caution": "Some of these results are doubtful; see the notes after them.", "structure": {"cell": {"a": 6.15, "b": 11.89, "c": 3.455}, "sites": [["Ca", "4g", 0.1248, 0.1509, 0], ["W", "4g", 0.1296, 0.4149, 0], ["B", "4h", 0.0232, 0.6936, 0.5], ["B", "4h", 0.1166, 0.5481, 0.5], ["B", "4h", 0.1328, 0.9683, 0.5], ["B", "4h", 0.209, 0.8137, 0.5]], "relaxed_in": "r²SCAN", "starting_structure": "a calculated one from the Alexandria database"}, "values": {"sites": {"Ca": {"Vzz_1e21_V_per_m2": 1.55, "asymmetry": 0.72, "isotope": "43Ca", "quadrupole_coupling_size_MHz": 1.53, "highest_NQR_line_MHz": 0.31}, "W": {"Vzz_1e21_V_per_m2": 24.1, "asymmetry": 0.86}, "B1": {"Vzz_1e21_V_per_m2": -0.63, "asymmetry": 0.8, "Vzz_axis": "towards a neighbouring B", "isotope": "11B", "quadrupole_coupling_size_MHz": 0.616, "highest_NQR_line_MHz": 0.339}, "B2": {"Vzz_1e21_V_per_m2": -0.35, "asymmetry": 0.9, "Vzz_axis": "at 16° to its shortest bond (to B)", "isotope": "11B", "quadrupole_coupling_size_MHz": 0.341, "highest_NQR_line_MHz": 0.192}, "B3": {"Vzz_1e21_V_per_m2": -0.68, "asymmetry": 0.44, "Vzz_axis": "towards a neighbouring B", "isotope": "11B", "quadrupole_coupling_size_MHz": 0.667, "highest_NQR_line_MHz": 0.344}, "B4": {"Vzz_1e21_V_per_m2": 0.79, "asymmetry": 0.63, "Vzz_axis": "at 90° to its shortest bond (to B)", "isotope": "11B", "quadrupole_coupling_size_MHz": 0.779, "highest_NQR_line_MHz": 0.414}}}, "ground_state": {"method": "r²SCAN", "program": "dft", "energy_above_hull_meV_per_atom": 49, "magnetic_order": "none"}, "notes_on_the_results": {"notes": ["By Löwdin's projections, B1's p orbital along the axis of Vzz holds 0.89 electrons, and the two across it 0.84 each on average; B3's p orbital along the axis of Vzz holds 0.89 electrons, and the two across it 0.84 each on average; B4's p orbital along the axis of Vzz holds 0.76 electrons, and the two across it 0.90 each on average. These counts move charge from anions to cations, so they compare only between sites with like neighbours, and to about 0.03 electron. In our tests an imbalance of under 0.2 electron followed the gradient poorly.", "At Ca and W, a coarser mesh of k-points may change the gradient by up to a quarter, or by 0.04 × 10²¹ V/m² where it is small.", "Where the asymmetry is near 1, Vzz's sign and axis say little.", "The remaining notes are on the crystal's structure and ground state.", "The ground state's bands, in r²SCAN, touch or overlap only slightly, and that functional can close a real gap."]}, "run_times": {"this_property": ["r²SCAN single point with electric field gradients, 2 runs (24 atoms): 11 s (360 k-points) and 21 s (728 k-points) on 16 vCPUs (Intel Xeon).", "r²SCAN single point (24 atoms, 360 k-points): 12 s on 16 vCPUs (AMD EPYC).", "Together these used 12 vCPU-minutes."]}}